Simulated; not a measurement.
{"material": "amorphous SiO₂/largely crystalline HfO₂ with an oxide layer of 50% Ac and 50% Ge", "family": "dipole layers between amorphous silica and largely crystalline hafnia", "design": {"dopant": "Ge", "codopant": "Ac", "share": 50}, "added_cations_1e14_per_cm2": {"Ac": 3.63, "Ge": 3.63}, "method": "Learned potentials made this structure. NEP89 quenched the two films, and PET-MAD relaxed them, and then, with every mass set to 25 u, melted the middle of the stack at 5000 K, held it at 3200 K for 4.5 ps, cooled it to 1400 K in 9 ps and then to 100 K, and relaxed it. r²SCAN at 500 eV (PAW, Γ point, dipole correction) then relaxed it for up to 12 steps, towards 0.12 eV/Å. Atoms tagged 0 stayed where the potentials put them, and those tagged 2 moved as one body. The undoped stacks' and crystalline oxides' values were calculated beforehand in the DFT code, with the same PAW files. A threshold shift is the vacuum step of a blank, which is the same stack with a layer of HfO₂, less this stack's.", "check_against_measurements": "This method missed its check: for six elements, differences between mean shifts were 0.32 V off, where 0.25 was allowed and predicting no change gives 0.44. That supports a large change's direction, and not its size. The other quantities are unchecked. No measured shift was compared for Ac. No measured shift was compared for Ge.", "limits": "There is no silicon channel, gate metal or fixed charge, and the layer was put at the interface by hand. The potentials have no explicit long-range electrostatics. PET-MAD's energies favour large dipoles more than r²SCAN's do, so it probably exaggerates differences between layers. The slab's free faces can set its gap. The melt's height is fixed by an assumed volume for each oxide, which the added thickness mostly repeats.", "note": "This is one small glass. Its step scatters from glass to glass by 0.6 to 1.2 V, depending on the layer, so only the mean of many is a prediction. A state's shares are as the DFT code divides it among the atoms, and another division would give other shares.", "zero_of_the_shifts": "The blank only adds HfO₂ to HfO₂, which should shift nothing, yet its vacuum step lies 0.26 ± 0.05 V from that of the stack with no layer, for an unknown cause. So the zero of these shifts is unsure by about that much, and those from the blank were mostly more negative than the measured ones.", "threshold_shift_of_all_cells_V": {"mean": -0.442, "standard_error": 0.082, "cells": 124, "mean_from_the_stack_with_no_layer": -0.177}, "r2SCAN": {"vacuum_step_hafnia_less_silica_eV": -0.333, "slab_gap_eV": 3.73, "highest_filled_state_shares": {"O": 0.94, "Si": 0.02, "Hf": 0.0, "Ac": 0.03, "Ge": 0.0}, "lowest_empty_state_shares": {"O": 0.68, "Si": 0.22, "Hf": 0.01, "Ac": 0.07, "Ge": 0.01}, "threshold_shift_V": -0.464, "largest_force_left_eV_per_angstrom": 0.098, "dopants": {"Ac": {"effective_coordination_number": 4.47, "oxygen_bond_angstrom": 2.455, "share_of_its_oxygens_on_Si": 0.62, "share_of_its_oxygens_on_Hf": 0.12}, "Ge": {"effective_coordination_number": 3.97, "oxygen_bond_angstrom": 1.76, "share_of_its_oxygens_on_Si": 0.15, "share_of_its_oxygens_on_Hf": 0.46}}, "Si_O_Si_bridges": 43, "oxygens_on_one_Si": 10, "O_O_bonds": 0}, "structure_from_the_learned_potentials": {"cell_angstrom": [10.5, 10.5, 30.0], "elements": "O Si O O Si O O O Si O O O Si Si O O Si O O Si Si Si O O O O O O O Si Si O O Si O Si Si O Si O O O O O O O Si O O Si O Si O Si O Si O O O Si O O O Si O O Si Si O O O O O O Hf O O Hf O Hf O Hf O O Hf O O O O O O Hf O O Hf Hf O O Hf O Hf O O O O O O Hf Hf Hf O Hf O Hf Hf O Hf O O O O Hf O O O Hf Hf O O Hf O O O Hf O O Hf O O O Hf O O O Ac Ac O Ge O O O Ac O Ge O Ac O O O O O Ge O O O Ge", "tags": "1110100111100111100000000110110111001101000010001111101001101001000010112221222212112121221121211111221121111122211211221122122112221211122212211111111111111111111111", "positions_angstrom": [[2.736, 7.066, 15.674], [3.168, 1.684, 15.656], [5.922, 6.089, 9.429], [5.727, 4.44, 7.583], [6.037, 8.216, 11.156], [9.86, 3.636, 6.184], [4.069, 10.345, 7.922], [5.5, 4.596, 12.601], [2.21, 3.578, 13.493], [6.893, 3.821, 9.926], [5.81, 7.414, 12.5], [3.89, 1.062, 5.58], [5.192, 7.603, 6.368], [6.156, 0.848, 11.03], [1.018, 4.456, 10.084], [3.148, 5.947, 9.548], [1.499, 5.954, 9.597], [2.062, 2.992, 5.932], [9.553, 6.292, 6.342], [6.739, 4.906, 8.741], [4.602, 10.347, 6.377], [10.162, 10.208, 6.809], [0.714, 2.523, 8.12], [4.682, 3.587, 5.495], [3.867, 2.398, 7.838], [3.001, 0.13, 15.529], [9.412, 3.064, 16.614], [0.279, 1.008, 6.012], [8.819, 2.161, 9.167], [8.535, 8.665, 9.659], [3.622, 2.554, 6.218], [0.956, 6.974, 10.696], [5.076, 1.453, 12.084], [5.97, 5.963, 13.281], [6.201, 0.14, 6.544], [4.479, 6.776, 9.211], [3.605, 5.822, 15.216], [0.464, 1.9, 10.628], [4.22, 1.172, 8.864], [3.243, 1.164, 10.161], [7.399, 4.626, 5.607], [4.439, 8.884, 5.67], [8.222, 4.952, 8.055], [5.248, 6.187, 5.573], [5.714, 1.182, 9.51], [1.017, 6.368, 8.049], [5.783, 4.693, 5.991], [9.318, 7.638, 8.677], [3.912, 4.836, 16.512], [0.333, 3.5, 11.19], [6.286, 9.803, 11.378], [3.441, 1.443, 11.811], [2.685, 0.255, 12.499], [8.778, 4.847, 6.508], [7.511, 7.75, 10.583], [7.301, 9.563, 7.047], [8.658, 9.953, 6.268], [0.762, 3.811, 12.716], [5.064, 6.208, 14.613], [10.303, 7.266, 7.433], [7.48, 1.74, 11.384], [10.142, 0.188, 8.364], [4.367, 7.405, 7.738], [8.1, 2.898, 10.397], [7.586, 9.566, 8.65], [0.325, 8.695, 6.779], [10.347, 1.604, 9.131], [0.586, 2.57, 6.504], [9.202, 3.749, 11.236], [6.732, 8.081, 6.645], [9.504, 9.311, 10.755], [4.686, 8.056, 10.237], [8.77, 9.468, 22.49], [5.27, 6.745, 22.689], [1.771, 8.22, 24.075], [7.018, 0.088, 20.867], [3.512, 1.824, 24.499], [0.017, 0.383, 22.969], [5.263, 4.216, 22.493], [0.017, 5.632, 22.976], [9.037, 5.553, 15.85], [5.272, 8.219, 24.08], [5.139, 8.0, 18.763], [10.337, 7.547, 17.202], [7.018, 0.381, 22.976], [3.547, 5.408, 20.847], [7.016, 1.821, 24.504], [7.006, 5.383, 20.809], [0.02, 9.515, 24.442], [1.768, 6.745, 22.687], [5.224, 0.352, 18.975], [8.564, 4.058, 20.349], [1.767, 1.496, 22.683], [1.886, 5.425, 18.871], [8.764, 2.968, 24.08], [1.869, 9.297, 20.374], [3.47, 0.165, 20.834], [8.425, 1.482, 14.499], [7.139, 1.244, 19.122], [3.035, 2.94, 12.231], [1.764, 2.967, 24.076], [7.023, 9.515, 24.452], [8.834, 7.217, 19.372], [6.87, 2.828, 20.47], [3.52, 7.075, 24.499], [7.323, 7.365, 17.11], [3.609, 2.909, 20.417], [5.287, 4.076, 20.316], [10.496, 1.001, 18.873], [3.58, 6.756, 19.226], [0.017, 1.82, 24.5], [3.518, 5.632, 22.974], [8.769, 6.746, 22.688], [3.442, 1.425, 19.06], [1.853, 4.097, 20.362], [8.767, 1.498, 22.687], [0.3, 6.792, 19.03], [6.906, 8.125, 20.544], [3.522, 9.517, 24.451], [0.021, 7.073, 24.503], [10.437, 5.057, 20.615], [8.783, 8.991, 20.46], [5.275, 9.466, 22.494], [5.268, 1.494, 22.69], [9.054, 2.358, 19.405], [8.771, 8.219, 24.077], [7.017, 5.631, 22.977], [3.55, 8.099, 20.734], [0.23, 8.057, 20.612], [3.517, 0.382, 22.973], [7.008, 4.263, 24.454], [1.774, 9.466, 22.49], [10.26, 0.54, 16.823], [5.264, 2.969, 24.079], [8.714, 10.282, 18.96], [0.096, 0.099, 20.764], [5.25, 9.335, 20.368], [8.759, 4.218, 22.496], [7.022, 7.071, 24.505], [1.765, 4.216, 22.493], [6.855, 6.783, 18.972], [0.01, 4.263, 24.45], [3.513, 4.266, 24.451], [5.224, 5.473, 18.868], [6.67, 2.936, 13.798], [9.386, 7.114, 12.769], [9.181, 8.153, 14.844], [8.259, 4.331, 16.811], [3.127, 2.216, 17.195], [1.888, 0.071, 18.743], [6.631, 3.977, 16.153], [1.335, 8.956, 15.531], [2.775, 4.962, 14.052], [8.866, 1.414, 16.16], [0.798, 8.488, 13.166], [1.43, 9.284, 11.168], [2.12, 2.496, 14.683], [5.309, 2.868, 18.422], [1.309, 2.489, 19.395], [1.97, 7.955, 18.739], [7.409, 1.291, 17.138], [8.832, 7.263, 16.293], [7.566, 5.76, 13.521], [8.09, 4.867, 18.478], [4.71, 2.371, 15.341], [4.968, 3.475, 16.811]]}, "structure_after_r2SCAN": {"cell_angstrom": [10.5, 10.5, 30.0], "elements": "O Si O O Si O O O Si O O O Si Si O O Si O O Si Si Si O O O O O O O Si Si O O Si O Si Si O Si O O O O O O O Si O O Si O Si O Si O Si O O O Si O O O Si O O Si Si O O O O O O Hf O O Hf O Hf O Hf O O Hf O O O O O O Hf O O Hf Hf O O Hf O Hf O O O O O O Hf Hf Hf O Hf O Hf Hf O Hf O O O O Hf O O O Hf Hf O O Hf O O O Hf O O Hf O O O Hf O O O Ac Ac O Ge O O O Ac O Ge O Ac O O O O O Ge O O O Ge", "tags": "1110100111100111100000000110110111001101000010001111101001101001000010112221222212112121221121211111221121111122211211221122122112221211122212211111111111111111111111", "positions_angstrom": [[2.525, 7.118, 15.819], [3.013, 1.769, 15.635], [5.944, 6.117, 9.393], [5.727, 4.44, 7.583], [6.013, 8.278, 11.162], [9.86, 3.636, 6.184], [4.069, 10.345, 7.922], [5.191, 4.813, 12.524], [2.122, 3.684, 13.453], [6.865, 3.815, 9.92], [5.85, 7.568, 12.568], [3.89, 1.062, 5.58], [5.192, 7.603, 6.368], [6.131, 0.914, 11.009], [1.007, 4.482, 10.05], [3.167, 5.911, 9.508], [1.519, 5.979, 9.595], [2.062, 2.992, 5.932], [9.553, 6.292, 6.342], [6.739, 4.906, 8.741], [4.602, 10.347, 6.377], [10.162, 10.208, 6.809], [0.714, 2.523, 8.12], [4.682, 3.587, 5.495], [3.867, 2.398, 7.838], [2.788, 0.222, 15.56], [9.184, 3.256, 16.626], [0.279, 1.008, 6.012], [8.814, 2.161, 9.128], [8.538, 8.672, 9.663], [3.622, 2.554, 6.218], [1.016, 7.021, 10.675], [5.046, 1.588, 12.009], [5.752, 6.082, 13.302], [6.201, 0.14, 6.544], [4.479, 6.776, 9.211], [3.398, 5.931, 15.236], [0.433, 1.938, 10.626], [4.22, 1.172, 8.864], [3.23, 1.215, 10.144], [7.399, 4.626, 5.607], [4.439, 8.884, 5.67], [8.222, 4.952, 8.055], [5.248, 6.187, 5.573], [5.724, 1.206, 9.469], [1.017, 6.368, 8.049], [5.783, 4.693, 5.991], [9.318, 7.638, 8.677], [3.738, 4.885, 16.46], [0.297, 3.547, 11.152], [6.214, 9.871, 11.357], [3.4, 1.545, 11.785], [2.704, 0.376, 12.548], [8.778, 4.847, 6.508], [7.472, 7.792, 10.578], [7.301, 9.563, 7.047], [8.658, 9.953, 6.268], [0.672, 3.877, 12.682], [4.822, 6.402, 14.599], [10.303, 7.266, 7.433], [7.484, 1.757, 11.36], [10.142, 0.188, 8.364], [4.367, 7.405, 7.738], [8.096, 2.899, 10.358], [7.586, 9.566, 8.65], [0.325, 8.695, 6.779], [10.347, 1.604, 9.131], [0.586, 2.57, 6.504], [9.17, 3.804, 11.162], [6.732, 8.081, 6.645], [9.479, 9.35, 10.747], [4.668, 8.04, 10.257], [8.425, 9.646, 22.466], [4.926, 6.923, 22.666], [1.427, 8.397, 24.051], [6.681, 0.272, 20.84], [3.168, 2.001, 24.475], [-0.327, 0.56, 22.945], [4.919, 4.393, 22.469], [-0.327, 5.809, 22.952], [8.786, 5.796, 15.894], [4.928, 8.396, 24.056], [4.779, 8.191, 18.742], [9.955, 7.758, 17.278], [6.674, 0.559, 22.952], [3.202, 5.59, 20.821], [6.672, 1.998, 24.48], [6.661, 5.567, 20.786], [-0.324, 9.692, 24.418], [1.424, 6.922, 22.663], [4.884, 0.535, 18.954], [8.227, 4.242, 20.334], [1.422, 1.673, 22.659], [1.541, 5.594, 18.851], [8.42, 3.145, 24.056], [1.518, 9.472, 20.354], [3.121, 0.347, 20.814], [8.218, 1.664, 14.488], [6.79, 1.452, 19.098], [2.956, 3.04, 12.19], [1.42, 3.145, 24.052], [6.679, 9.692, 24.428], [8.472, 7.374, 19.415], [6.553, 3.015, 20.493], [3.175, 7.253, 24.475], [6.963, 7.574, 17.127], [3.292, 3.102, 20.346], [4.964, 4.257, 20.286], [10.155, 1.189, 18.858], [3.226, 6.94, 19.186], [-0.328, 1.998, 24.476], [3.174, 5.81, 22.95], [8.425, 6.923, 22.664], [3.08, 1.588, 19.029], [1.53, 4.272, 20.333], [8.423, 1.676, 22.663], [-0.064, 6.951, 19.062], [6.542, 8.312, 20.53], [3.178, 9.695, 24.427], [-0.323, 7.25, 24.48], [10.108, 5.241, 20.611], [8.421, 9.178, 20.444], [4.931, 9.643, 22.47], [4.924, 1.672, 22.666], [8.738, 2.548, 19.414], [8.427, 8.396, 24.053], [6.673, 5.808, 22.954], [3.197, 8.278, 20.709], [-0.124, 8.245, 20.608], [3.173, 0.559, 22.949], [6.663, 4.441, 24.43], [1.43, 9.644, 22.466], [9.975, 0.712, 16.834], [4.92, 3.147, 24.055], [8.379, 10.457, 18.945], [-0.239, 0.288, 20.75], [4.897, 9.519, 20.337], [8.414, 4.395, 22.472], [6.678, 7.249, 24.481], [1.42, 4.394, 22.469], [6.499, 6.966, 18.966], [-0.334, 4.441, 24.426], [3.169, 4.444, 24.427], [4.877, 5.658, 18.854], [6.518, 3.132, 13.688], [9.142, 7.19, 12.936], [8.801, 8.388, 14.896], [8.021, 4.517, 16.789], [2.919, 2.338, 17.164], [1.544, 0.232, 18.717], [6.428, 4.13, 16.092], [1.116, 9.059, 15.744], [2.596, 5.096, 14.033], [8.61, 1.607, 16.15], [0.607, 8.463, 13.36], [1.371, 9.289, 11.41], [2.014, 2.596, 14.63], [5.134, 3.043, 18.404], [1.007, 2.66, 19.356], [1.604, 8.128, 18.723], [7.159, 1.509, 17.139], [8.478, 7.498, 16.331], [7.312, 5.681, 13.6], [7.772, 5.041, 18.459], [4.565, 2.42, 15.337], [4.82, 3.554, 16.753]]}, "run_times": ["melt and quench of 2 cells with the learned potential PET-MAD, 64 runs (166 atoms): 2,563 to 6,130 s each on 4 vCPUs (AMD EPYC, Intel Xeon).", "r²SCAN relaxation, 128 runs (166 atoms): 280 to 3,673 s each on 16 vCPUs (AMD EPYC, Intel Xeon).", "HSE06 single point, 4 runs (166 atoms): 729 to 1,142 s each on 16 vCPUs (AMD EPYC)."]}